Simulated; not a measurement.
{"material": "amorphous SiO₂/largely crystalline HfO₂ with an oxide layer of 50% C and 50% Y", "family": "dipole layers between amorphous silica and largely crystalline hafnia", "design": {"dopant": "Y", "codopant": "C", "share": 50}, "added_cations_1e14_per_cm2": {"C": 3.63, "Y": 3.63}, "method": "Learned potentials made this structure. NEP89 quenched the two films, and PET-MAD relaxed them, and then, with every mass set to 25 u, melted the middle of the stack at 5000 K, held it at 3200 K for 4.5 ps, cooled it to 1400 K in 9 ps and then to 100 K, and relaxed it. r²SCAN at 500 eV (PAW, Γ point, dipole correction) then relaxed it for up to 12 steps, towards 0.12 eV/Å. Atoms tagged 0 stayed where the potentials put them, and those tagged 2 moved as one body. The undoped stacks' and crystalline oxides' values were calculated beforehand in the DFT code, with the same PAW files. A threshold shift is the vacuum step of a blank, which is the same stack with a layer of HfO₂, less this stack's. In trials with C alone, no chain of bonds joined the silica to the hafnia in 12 of 16 cells. The shift of such a cell is that of two separate faces with the oxide between them, and not of a bonded gate stack. About half of the carbon was free CO₂.", "check_against_measurements": "This method missed its check: for six elements, differences between mean shifts were 0.32 V off, where 0.25 was allowed and predicting no change gives 0.44. That supports a large change's direction, and not its size. The other quantities are unchecked. No measured shift was compared for C. Measured with Y alone, in other stacks: −0.14 V for 0.1 nm of its oxide, and −0.22 V for 0.7 nm (Zheng et al., IEEE Transactions on Electron Devices, 2022).", "limits": "There is no silicon channel, gate metal or fixed charge, and the layer was put at the interface by hand. The potentials have no explicit long-range electrostatics. PET-MAD's energies favour large dipoles more than r²SCAN's do, so it probably exaggerates differences between layers. The slab's free faces can set its gap. The melt's height is fixed by an assumed volume for each oxide, which the added thickness mostly repeats.", "note": "This is one small glass. Its step scatters from glass to glass by 0.6 to 1.2 V, depending on the layer, so only the mean of many is a prediction. A state's shares are as the DFT code divides it among the atoms, and another division would give other shares.", "zero_of_the_shifts": "The blank only adds HfO₂ to HfO₂, which should shift nothing, yet its vacuum step lies 0.26 ± 0.05 V from that of the stack with no layer, for an unknown cause. So the zero of these shifts is unsure by about that much, and those from the blank were mostly more negative than the measured ones.", "threshold_shift_of_all_cells_V": {"mean": -0.481, "standard_error": 0.088, "cells": 124, "mean_from_the_stack_with_no_layer": -0.215}, "r2SCAN": {"vacuum_step_hafnia_less_silica_eV": -0.53, "slab_gap_eV": 4.492, "highest_filled_state_shares": {"O": 0.95, "Si": 0.0, "Hf": 0.03, "Y": 0.01, "C": 0.01}, "lowest_empty_state_shares": {"O": 0.38, "Si": 0.0, "Hf": 0.61, "Y": 0.0, "C": 0.0}, "threshold_shift_V": -0.017, "largest_force_left_eV_per_angstrom": 2.144, "dopants": {"C": {"effective_coordination_number": 2.72, "oxygen_bond_angstrom": 1.243, "share_of_its_oxygens_on_Si": 0.09, "share_of_its_oxygens_on_Hf": 0.45}, "Y": {"effective_coordination_number": 5.89, "oxygen_bond_angstrom": 2.333, "share_of_its_oxygens_on_Si": 0.15, "share_of_its_oxygens_on_Hf": 0.65}}, "Si_O_Si_bridges": 46, "oxygens_on_one_Si": 4, "O_O_bonds": 0}, "structure_from_the_learned_potentials": {"cell_angstrom": [10.5, 10.5, 30.0], "elements": "O O Si Si O O O O O Si O O O Si Si Si O O Si O Si O O Si O Si O Si O O O O O O O Si Si O Si O Si Si Si O O O Si Si O Si O O O O Si O O Si O O O O O O Si O O O O O Si O Hf O O O O Hf Hf Hf O O O O O Hf O Hf O Hf O O O O Hf Hf O O Hf O O O Hf Hf Hf O O O O Hf O O Hf O O Hf Hf O O O O O O O O Hf O Hf O O O O Hf O O O Hf Hf O Hf O O Hf O O O Y O Y O O O O Y O C O O O O O C O C C Y", "tags": "0101110001010011111010110011101101100000001000010100000110111011010100112212122211112121211122221212111212221122211211221221111211121221222112121111111111111111111111", "positions_angstrom": [[4.548, 9.423, 6.376], [9.855, 3.516, 9.432], [1.286, 8.733, 8.986], [0.567, 2.517, 9.816], [2.207, 3.404, 12.561], [3.687, 1.791, 11.102], [8.358, 1.677, 8.547], [8.595, 7.397, 7.84], [8.01, 4.345, 7.652], [4.37, 5.523, 10.231], [7.079, 8.586, 5.887], [0.218, 1.461, 10.977], [4.397, 6.359, 8.763], [4.321, 5.8, 7.267], [7.1, 10.484, 13.218], [2.969, 1.935, 12.595], [8.928, 8.6, 10.29], [8.103, 4.748, 12.012], [9.328, 5.655, 11.508], [0.946, 1.65, 8.529], [9.357, 7.377, 9.256], [2.76, 8.645, 8.298], [6.258, 1.25, 9.946], [6.435, 1.509, 11.519], [8.089, 6.135, 5.661], [7.242, 4.876, 6.307], [7.795, 9.06, 12.825], [3.48, 2.747, 9.822], [3.928, 2.012, 13.848], [6.336, 0.711, 5.405], [5.653, 5.673, 11.25], [2.969, 5.667, 11.114], [6.229, 2.314, 7.444], [6.866, 0.283, 14.792], [7.866, 1.18, 12.324], [0.662, 1.818, 6.918], [0.393, 9.435, 6.311], [3.767, 2.085, 8.378], [6.037, 2.273, 5.846], [2.039, 2.406, 6.342], [8.977, 3.139, 8.116], [6.831, 1.205, 8.445], [0.865, 0.074, 11.55], [0.237, 0.528, 6.012], [6.647, 10.227, 7.824], [4.456, 2.57, 5.706], [3.451, 2.866, 6.961], [9.087, 8.608, 11.929], [1.895, 8.942, 5.869], [1.835, 4.87, 12.006], [9.952, 2.892, 6.833], [6.951, 3.549, 5.335], [3.434, 4.455, 7.243], [9.718, 8.455, 5.718], [8.378, 7.651, 6.253], [4.492, 3.981, 9.81], [1.956, 3.364, 9.991], [3.227, 8.516, 6.724], [10.272, 9.652, 12.328], [0.293, 4.952, 11.521], [1.968, 0.626, 12.613], [3.613, 6.975, 6.396], [6.09, 3.048, 11.865], [6.174, 4.733, 13.775], [6.135, 9.835, 6.326], [8.92, 6.024, 9.99], [0.512, 7.299, 9.162], [9.408, 7.065, 12.362], [0.296, 9.447, 7.924], [5.799, 5.492, 6.701], [6.494, 4.599, 12.211], [1.43, 9.617, 10.345], [1.506, 0.107, 23.135], [5.341, 8.861, 22.656], [5.479, 4.361, 16.244], [0.138, 0.111, 24.608], [3.41, 1.806, 19.839], [9.343, 1.856, 24.236], [1.506, 7.107, 23.134], [9.343, 8.855, 24.238], [10.26, 3.351, 16.012], [5.69, 0.306, 12.389], [8.4, 5.698, 17.402], [6.782, 7.064, 20.964], [5.386, 7.11, 24.614], [5.8, 8.885, 20.331], [8.198, 0.106, 24.664], [2.723, 6.871, 19.313], [2.618, 1.857, 22.852], [4.652, 4.147, 17.992], [4.341, 7.463, 20.34], [3.718, 4.914, 19.76], [0.139, 7.11, 24.609], [8.198, 3.607, 24.663], [4.091, 8.855, 24.239], [6.755, 7.107, 23.14], [9.629, 7.224, 19.969], [0.091, 5.363, 22.651], [1.198, 1.857, 19.929], [7.866, 1.857, 22.852], [8.689, 4.819, 20.007], [1.19, 0.114, 20.957], [4.116, 7.584, 16.168], [1.506, 3.607, 23.135], [3.5, 0.662, 17.93], [8.198, 7.106, 24.665], [5.387, 0.109, 24.613], [7.867, 5.358, 22.851], [3.921, 9.38, 16.855], [5.368, 5.492, 20.648], [7.869, 8.856, 22.852], [5.387, 3.609, 24.614], [4.09, 5.356, 24.24], [6.524, 0.186, 21.027], [2.883, 3.366, 17.392], [4.091, 1.856, 24.241], [5.34, 1.79, 20.466], [4.938, 10.327, 19.117], [0.092, 8.861, 22.652], [5.34, 5.362, 22.657], [1.43, 6.949, 20.991], [0.138, 3.608, 24.607], [2.946, 3.608, 24.663], [1.817, 8.598, 18.996], [3.754, 6.325, 17.586], [7.935, 6.634, 19.072], [6.015, 7.68, 15.888], [6.756, 0.106, 23.141], [5.928, 2.695, 18.733], [0.104, 3.45, 18.756], [8.028, 3.275, 16.031], [2.946, 0.106, 24.663], [1.165, 4.24, 17.247], [0.091, 1.862, 22.65], [2.62, 8.857, 22.848], [1.57, 1.025, 18.164], [9.342, 5.357, 24.237], [6.754, 3.607, 23.14], [5.34, 1.862, 22.656], [0.103, 5.204, 20.384], [4.925, 1.313, 16.669], [2.945, 7.107, 24.662], [0.413, 8.789, 20.367], [2.618, 5.357, 22.85], [9.365, 1.477, 19.61], [3.12, 6.887, 14.522], [8.23, 3.327, 18.471], [1.272, 3.642, 21.008], [7.114, 5.676, 15.583], [0.614, 8.406, 15.325], [1.704, 5.559, 15.615], [9.437, 9.785, 19.195], [8.032, 0.633, 18.076], [6.356, 9.929, 16.924], [6.164, 3.606, 21.072], [9.139, 3.806, 15.55], [6.227, 5.373, 18.84], [1.613, 5.748, 13.417], [9.076, 4.77, 14.754], [8.871, 8.565, 15.886], [1.148, 5.723, 18.616], [8.948, 0.439, 18.969], [6.865, 8.404, 18.676], [10.001, 8.497, 15.609], [2.155, 6.039, 14.546], [5.635, 2.491, 14.945]]}, "structure_after_r2SCAN": {"cell_angstrom": [10.5, 10.5, 30.0], "elements": "O O Si Si O O O O O Si O O O Si Si Si O O Si O Si O O Si O Si O Si O O O O O O O Si Si O Si O Si Si Si O O O Si Si O Si O O O O Si O O Si O O O O O O Si O O O O O Si O Hf O O O O Hf Hf Hf O O O O O Hf O Hf O Hf O O O O Hf Hf O O Hf O O O Hf Hf Hf O O O O Hf O O Hf O O Hf Hf O O O O O O O O Hf O Hf O O O O Hf O O O Hf Hf O Hf O O Hf O O O Y O Y O O O O Y O C O O O O O C O C C Y", "tags": "0101110001010011111010110011101101100000001000010100000110111011010100112212122211112121211122221212111212221122211211221221111211121221222112121111111111111111111111", "positions_angstrom": [[4.548, 9.423, 6.376], [9.855, 3.51, 9.431], [1.286, 8.733, 8.986], [0.587, 2.534, 9.805], [2.196, 3.43, 12.51], [3.664, 1.806, 11.096], [8.358, 1.677, 8.547], [8.595, 7.397, 7.84], [8.01, 4.345, 7.652], [4.42, 5.522, 10.219], [7.079, 8.586, 5.887], [0.238, 1.473, 10.956], [4.397, 6.359, 8.763], [4.321, 5.8, 7.267], [7.294, 10.602, 13.102], [2.926, 1.954, 12.58], [8.95, 8.604, 10.252], [8.169, 4.71, 11.949], [9.373, 5.665, 11.503], [0.946, 1.65, 8.529], [9.366, 7.37, 9.245], [2.76, 8.645, 8.298], [6.222, 1.344, 9.933], [6.479, 1.627, 11.481], [8.089, 6.135, 5.661], [7.242, 4.876, 6.307], [7.791, 9.13, 12.695], [3.485, 2.763, 9.816], [3.848, 1.999, 13.848], [6.336, 0.711, 5.405], [5.728, 5.712, 11.192], [3.024, 5.67, 11.08], [6.229, 2.314, 7.444], [7.242, 0.485, 14.674], [7.988, 1.234, 12.066], [0.662, 1.818, 6.918], [0.393, 9.435, 6.311], [3.767, 2.085, 8.378], [6.037, 2.273, 5.846], [2.039, 2.406, 6.342], [8.977, 3.139, 8.116], [6.831, 1.205, 8.445], [0.862, 0.081, 11.528], [0.237, 0.528, 6.012], [6.647, 10.227, 7.824], [4.456, 2.57, 5.706], [3.451, 2.866, 6.961], [9.103, 8.613, 11.882], [1.895, 8.942, 5.869], [1.899, 4.919, 12.009], [9.952, 2.892, 6.833], [6.951, 3.549, 5.335], [3.434, 4.455, 7.243], [9.718, 8.455, 5.718], [8.378, 7.651, 6.253], [4.533, 3.97, 9.823], [1.967, 3.394, 9.936], [3.227, 8.516, 6.724], [10.283, 9.646, 12.302], [0.355, 5.028, 11.551], [1.952, 0.63, 12.592], [3.613, 6.975, 6.396], [6.115, 3.126, 11.986], [6.297, 4.961, 13.789], [6.135, 9.835, 6.326], [8.961, 6.016, 9.98], [0.512, 7.299, 9.162], [9.386, 7.08, 12.343], [0.296, 9.447, 7.924], [5.799, 5.492, 6.701], [6.565, 4.724, 12.244], [1.438, 9.624, 10.333], [2.638, 0.066, 22.651], [6.473, 8.821, 22.172], [6.137, 3.94, 16.128], [1.27, 0.07, 24.124], [4.336, 1.891, 19.28], [10.476, 1.816, 23.751], [2.638, 7.067, 22.65], [10.476, 8.815, 23.754], [11.011, 3.557, 15.442], [5.784, 0.499, 12.487], [9.52, 6.218, 16.818], [7.836, 6.994, 20.507], [6.518, 7.07, 24.13], [6.792, 8.757, 19.992], [9.33, 0.066, 24.179], [3.831, 6.803, 18.798], [3.75, 1.816, 22.367], [5.196, 3.385, 17.714], [5.394, 7.306, 19.943], [4.804, 4.826, 19.206], [1.271, 7.069, 24.124], [9.33, 3.567, 24.178], [5.223, 8.815, 23.755], [7.887, 7.067, 22.656], [10.71, 7.286, 19.579], [1.223, 5.322, 22.166], [1.979, 1.932, 19.601], [8.998, 1.817, 22.367], [9.681, 4.967, 19.609], [2.356, 0.105, 20.501], [4.886, 7.701, 15.515], [2.638, 3.567, 22.65], [4.064, 0.233, 17.775], [9.33, 7.066, 24.18], [6.519, 0.068, 24.128], [8.999, 5.318, 22.366], [4.833, 9.422, 16.398], [6.517, 5.366, 20.052], [9.001, 8.816, 22.368], [6.519, 3.568, 24.13], [5.222, 5.316, 23.756], [7.6, 0.094, 20.555], [3.444, 3.571, 16.864], [5.223, 1.815, 23.756], [6.254, 1.57, 20.077], [5.717, 10.178, 18.913], [1.224, 8.821, 22.167], [6.472, 5.321, 22.172], [2.535, 6.992, 20.538], [1.27, 3.568, 24.122], [4.078, 3.567, 24.178], [3.044, 8.72, 18.561], [4.676, 6.566, 17.024], [9.042, 6.714, 18.588], [6.79, 7.665, 15.399], [7.888, 0.066, 22.656], [6.895, 2.303, 18.392], [0.907, 3.501, 18.43], [8.923, 3.411, 16.174], [4.078, 0.066, 24.178], [1.769, 4.408, 16.831], [1.223, 1.821, 22.165], [3.752, 8.817, 22.364], [2.306, 1.101, 17.83], [10.474, 5.316, 23.752], [7.887, 3.567, 22.656], [6.472, 1.822, 22.172], [1.11, 5.275, 19.973], [5.198, 1.494, 16.68], [4.077, 7.066, 24.177], [1.536, 8.772, 19.976], [3.75, 5.317, 22.365], [10.353, 1.384, 19.464], [3.601, 7.036, 13.974], [8.985, 3.232, 18.522], [2.34, 3.676, 20.551], [7.609, 5.551, 15.725], [1.145, 9.014, 15.597], [2.425, 6.015, 15.504], [10.518, 9.763, 18.8], [8.98, 0.643, 17.92], [7.151, 9.952, 16.744], [7.336, 3.49, 20.529], [9.761, 3.888, 15.337], [7.379, 5.21, 18.257], [1.821, 5.814, 13.423], [9.319, 4.673, 14.488], [9.338, 9.186, 15.63], [2.121, 5.786, 18.273], [9.952, 0.393, 18.717], [7.8, 8.423, 18.273], [10.5, 9.097, 15.642], [2.656, 6.282, 14.321], [5.694, 2.397, 14.681]]}, "run_times": ["melt and quench of 2 cells with the learned potential PET-MAD, 64 runs (166 atoms): 2,106 to 6,745 s each on 4 vCPUs (AMD EPYC, Intel Xeon).", "r²SCAN relaxation, 125 runs (166 atoms): 161 to 999 s each on 16 vCPUs (AMD EPYC, Intel Xeon).", "HSE06 single point, 4 runs (166 atoms): 435 to 1,223 s each on 16 vCPUs (AMD EPYC, Intel Xeon)."]}